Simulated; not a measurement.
{"film": "Ni", "face": "Ni(111)", "precursor": "Ni(CH2CHCH2)2", "co_reactants": ["HCOOH"], "about": "A calculated cycle of thermal atomic layer deposition (ALD), in growth on one face of the film itself, so it says nothing of nucleation on another material. Its values are calculated, and use a measurement only where they say so. The precursor and the process may never have been tried, and volatility wasn't calculated. * marks an adsorbed species, (g) a gas and (s) a solid. Formulas show which atoms are joined, and no multiple bonds.", "caveat": "In rev-vdW-DF2's tests of this slab with Cl, CO and an adatom, a finer k-mesh than the energies' moved an energy of adsorption by up to 0.01 eV (0.8%), a wider cell (where the site was the same) by 0.007 eV (0.4%), and more held layers by 0.01 eV (0.6%), where the percentages are of those energies' mean size. r²SCAN+rVV10 makes the clean slab a stronger magnet than rev-vdW-DF2 does (0.81 μB an atom against 0.65), and can stand apart on it: counted from CH₄ and H₂, it puts a C atom 0.48 eV higher, against at most 0.13 on the pure metals without spin.", "series": ["Thermal ALD on Ni(111) with HCOOH, in which the metal's precursor changes", "Thermal ALD on Ni(111) from Ni(CH2CHCH2)2, in which the co-reactant changes", "Thermal ALD from Ni(CH2CHCH2)2 and HCOOH, in which the film or its face changes"], "conditions": "Ni(CH2CHCH2)2 at 10 Pa for 2 s, then HCOOH at 100 Pa for 10 s, each followed by 5 s in vacuum.", "method": {"slab": "The slab was cut from the crystal at rev-vdW-DF2's lattice (a = 3.497 Å), and is 6.1 Å thick, with its lowest 50% of atoms held. It's a magnet in rev-vdW-DF2, with up to 0.7 μB on an atom, and the learned potentials that proposed its structures take no spin.", "dft": "Plane-wave PAW DFT in our DFT code. Each adsorbed fragment and each step was calculated alone on a slab about 11 to 14 Å wide. Learned potentials proposed poses and paths, and rev-vdW-DF2 gave the structures and the adsorbates' harmonic vibrations. r²SCAN+rVV10, optB88-vdW and RPBE are single points on those. optB88-vdW is close kin to rev-vdW-DF2, so their agreement shows little. RPBE has no dispersion, and can leave a molecule unbound on those structures, which acts as a false barrier to its landing, so its kinetics means little for bulky precursors.", "network": "The steps were listed by rule: the loss of each ligand, the scissions of small fragments, chosen transfers of H and of ligands, and the ways to volatile products. A step outside that list may be faster. A metal complex or silane that any of our cycles doses is taken only in the pose in which it lands, even where a step makes it on the face. Some have a form that is lower by 0.2 to about 2 eV, so such a step can be far too slow. A larger ligand breaks down only by the one or two routes that a rough search with the learned potential PET-MAD found easiest, and takes H in one order. That choice matters: for one Ru precursor, adding other cycles' carbon fragments cut the growth 7 to 600 times, and the precursor's own deposition thousands of times.", "rates": "Harmonic transition-state theory, on the adsorbates' own modes less a saddle's lowest, with those under 50 cm⁻¹ raised to that, and ideal gases with their full entropy. There's no tunnelling, and equivalent paths count once. Diffusion and a molecule's landing in its adsorbed state are assumed to have no barrier. An atom joins or leaves a solid, with no barrier, as a bare adatom. On a flat face a lone one usually lies well above the solid, so the last ligand may leave more easily at a real step or island. A metal atom can also do so with one of the face's O, as at a kink, and in a further run with one halogen. Either can give etching, which may or may not be real. Where DFT's layers of a compound film's own elements, or of Al or Zn, gather into islands, atoms also pass straight between those and the solids, which can speed etching as well as growth, though a step's values are a lone adatom's. Other atoms first have to leave theirs.", "simulation": "Our own mean-field rate equations, with 15 sites a nm² and nothing fitted to measurements, ran from the clean face for up to 100 cycles. Residues can go on building up for thousands, so even a growth that isn't marked as still changing may later fall, or stop. By-products never return, one with a metal, Si or B but no C or H leaves no faster than its vapour pressure in that functional allows (where it isn't also a reactant, and the calculated solids and 100 Pa of O2 can make it up; RPBE's is often many powers of ten above the others', and can give false etching), and the face keeps its structure. In a cycle, residues stay on top and block the face, and a solid that their chemical potentials favour is only noted. The precursor was also run by itself, on the steps that all its cycles on this face share, and once more with its metal's carbides, nitrides, oxides and phosphides free to grow and one atomic layer of the film within reach. Any carbon of its own can also become graphite, with no barrier, in a third such run, and in no other. In those three its own O, and its N except on a nitride, are crowded as its other fragments are. No other solid has a surface of its own, so the model can miss the growth of an oxide that ends a real window. The cycles ended sooner only where they repeated exactly, or were very slow to integrate. Any others are marked as still changing if their deposit varied by over 5% plus 0.005 atoms a nm² in the last 30, unless they swing. A swing's mean can depend on the time steps. Bare foreign adatoms that are under 1e-20 a site name no solid, unless the face also holds islands of them, or bare carbon chains.", "crowding": "A fragment's binding weakens as in DFT's layers of it, or of one with the same two or more atoms other than H, and steeply beyond the densest, which a small cell can make too sharp for a large ligand. Any other, and NH3, is raised by the layer's spreading pressure times its van der Waals footprint, and if it's volatile by at most its binding. Any attraction in DFT's layers is left out, unless single atoms gather into islands. A gas with a calculated vapour pressure counts as volatile above 1e-4 Pa, a sharp switch that can itself start or stop the growth. Only this cycle's own layers lend their curves, so another cycle on this face may crowd the same fragment differently. A molecule that may lie on top of the layer takes almost no room, so one that evaporates slowly can pile up past a layer. A metal complex's saddle is raised as its reactants are, and any other by the mean of its two sides. There are no hydrogen bonds between unlike species, so NH3 and H2O are hindered too much. In 5678 of our rev-vdW-DF2 calculations of a fragment or a saddle in a layer of another, made after this rule was chosen, the mean rise was 0.52 eV, and 0.80 eV by this rule, whose mean error was 0.50 eV (77% of the rises' mean size). 40% of those layers were of O, CO, Cl or F, and 75% on pure metals. A full layer can jam, since a step's products need their whole size in it, which can give a false lack of growth. Growth can be very sensitive to those sizes: making one residue 7% smaller cut one cycle's a hundredfold, and giving fragments that differ only in H their own sizes, in place of one, moved some onsets by over 200 K, in several functionals alike. The model also assumes that H crowds only H, that bare metal atoms crowd only each other, that a co-reactant's own O, N, halogen, Si, B, Al or Zn species crowd only each other (but for O beside a halide or oxide precursor), and that all the rest crowd each other. In DFT's layers those groups do crowd each other. The assumption stands in for a real layer's defects and for reactions on top of it, so the groups' amounts can add up to more than a real face holds. One further run has a single group. Where a layer was calculated in two cells, and its lone fragment binds more strongly in the wider one than in the narrower, that gain is left out, as is any smaller repulsion."}, "checks_against_measurements": ["This model missed our pass mark against published processes (70% of each outcome right, and temperatures within 50 K, better than guessing their median and 75% in order). So did an earlier version, whose cases guided its changes. It ran at its own doses, on flat faces, and is fitted to no case, but wasn't built blind to any. Growth counted, self-limited or not, at any temperature that the paper tried, unless one foreign solid stayed favoured. The figures are rev-vdW-DF2's. Its new cases are too few for a pass. Of 6 processes that grew the metal, it grew it in 3, but all of those are just old cases with one more dose. In 6 that grew an oxide or a nitride, it grew no metal, but nothing else either. For 7 precursors, its temperatures of decomposition were a mean 219 K from the published ones (42% of the absolute temperature; +162 K with its sign), or 120 K (23%; +40 K) if their carbon can become graphite, against 85 K for guessing their median. Many of the published ones are only upper bounds, and one is disputed. On the old cases, which are no test of the changes, it grew the metal in 19 of the 24 that did (RPBE in 4, and rev-vdW-DF2 in 2 if every adsorbate crowds every other), and wrongly in 3 of the 11 that didn't. It was off by 78 K (16%; +58 K) in 18 lowest reported temperatures of growth, against 47 K for guessing, and by 267 K (50%; +255 K) in 8 of decomposition, or 126 K (24%; +37 K) with graphite, against 86 K. Temperatures outside 50 to 650 °C count as those ends, and without graphite 9 of the 15 precursors didn't decompose below 650 °C. Most of the processes that grew the metal burn the ligands of Ru, Rh or Ir, and none confirms the model's growth from a chloride, or of a silicide or an aluminide.", "The model also missed our pass mark on published processes for Co, Cu, Ni, Pt, W and four nitrides, with no silicide or aluminide among them. They were listed beforehand, but the model was then changed after runs on closely related cycles, and a few weren't calculated. In rev-vdW-DF2 it grew the metal in 13 of 15 that did (7 if every adsorbate crowds every other, and 4 in RPBE), though two of those were only a Cu precursor's own decomposition. The count stayed at 13 until more of nitrogen's steps were added, which made it 14, but that came after these results had been seen, so the gain is no test. It grew the metal in just 2 of 12 more that had been set aside as poorer tests. It grew a conducting nitride in 2 of 10 that did, and only from 450 °C. Of 28 that gave an oxide, another nitride or nothing, it wrongly grew the conductor in 11 (4 with that crowding), and nothing in 14. With O₂ or O₃ as the only co-reactant, all 12 processes of Co, Cu, Ni and W really gave oxides, but it gave the metal in 7. It was off by a mean 122 K (23% of the absolute temperature; +89 K with its sign) in 11 lowest reported temperatures of growth, most of all on the nitrides, against 79 K for guessing their median. In 11 temperatures of decomposition, many only bounds and none on Cu or Ni, it was off by 264 K (51%; +264 K), or 135 K (26%; +84 K) with graphite, against 66 K. Those figures count as 650 °C the 2 that didn't grow below that, and the 7 that didn't decompose (1 with graphite).", "Against the tabulated enthalpies of 26 whole reactions of 12 precursors (halides, carbonyls and RuO₄), for each molecule of precursor, the mean absolute error was 1.57 eV (47% of the mean size) in rev-vdW-DF2, 1.59 (47%) in r²SCAN+rVV10, 1.94 (57%) in optB88-vdW and 1.76 (52%) in RPBE. Every one was too far uphill in every method, so the methods' spread doesn't show this error. VASP repeated three of them in all but RPBE, and was a further 0.05 to 0.36 eV uphill (2% to 13% of the error). In rev-vdW-DF2, 93 differences between them of over 0.3 eV (5.1 on average) were 15% off, and 95% had the right sign. So rev-vdW-DF2 missed our pass mark (0.5 eV and 15%). For 3 that burn two precursors' ligands, the mean absolute error was 5.53 eV (8.9% of the mean size) in rev-vdW-DF2, 4.46 (7.1%) in r²SCAN+rVV10, 5.67 (9.1%) in optB88-vdW and 4.88 (7.8%) in RPBE. So rev-vdW-DF2 missed our pass mark (the same).", "Against 15 barriers of small molecules on Ru, Rh, Ir and NiAl, derived from measurements (three are those of functionals that match molecular beams, one of them RPBE), the mean absolute error was 0.41 eV (46% of the mean size) in rev-vdW-DF2, 0.50 (55%) in r²SCAN+rVV10, 0.35 (39%) in optB88-vdW and 0.16 (18%) in RPBE. On average rev-vdW-DF2 put the 7 from the gas 0.56 eV (77%) too low, the 5 splittings on the surface 0.29 eV (31%) too low and the 3 recombinations 0.28 eV (22%) too high. In rev-vdW-DF2, 29 differences between them of over 0.2 eV (0.87 on average) were 58% off, and 86% had the right sign. So rev-vdW-DF2 missed our pass mark (0.2 eV and 25%, with differences under 50% off and 85% right in sign). RPBE met it. Trends between faces are barely tested. No measured case had a halogen, a precursor or a large ligand, or was on Mo or a silicide.", "Against 9 binding energies of H, O and small molecules on Ru, Rh and Ir, derived from measurements, the mean absolute error was 0.33 eV (29% of the mean size) in rev-vdW-DF2, 0.49 (43%) in r²SCAN+rVV10, 0.33 (29%) in optB88-vdW and 0.29 (25%) in RPBE. In rev-vdW-DF2, all of them were too strong. RPBE's error is mostly that of NH₃ and two alkanes, which it binds too weakly or not at all. In rev-vdW-DF2, 7 differences between them of over 0.2 eV (0.61 on average) were 25% off, and 100% had the right sign. So rev-vdW-DF2 missed our pass mark (0.2 eV and 25%, with differences under 50% off and 85% right in sign). Trends between faces are barely tested. No measured case had a halogen, a precursor or a large ligand, or was on Mo or a compound."], "this_network": {"fragments": 45, "steps": {"with a saddle": 75}, "layers": 12}, "how_steps_are_given": "Each functional's list is the reaction energy and the barrier (electronic, in eV), and log10 of the rate constant per second at 200, 300 and 400 °C. All are for the bare face, and count from reactants that lie apart, so crowding changes them. A rate is the constant times each reactant's coverage, and a landing's is for one site at its dose's pressure. The bonds and the prefactor are rev-vdW-DF2's, and the prefactor goes with the electronic barrier at 300 °C. The lists of fastest steps rank only scissions, chosen transfers and desorption, and not additions or most other reverse steps, which may be faster.", "cycle": {"simulation": "rev-vdW-DF2's at 225 °C", "outcome": "unlimited growth, with solid C favoured", "its last cycle's balance for each Ni atom, to two figures, without traces but with side reactions, which an endless supply of gas can make huge": "Ni(CH2CHCH2)2(g) + 2800 HCOOH(g) → Ni(s) + 2800 CO2(g) + 2.8 C2H2(g) + 3.4 CO(g) + 2800 H2(g) + 2.8 H2O(g)", "doubt": "For its gases to leave at 225 °C, the model's crowding has to weaken their binding: C2H2's by at least 1.0 eV. On a real face they may stay, or react in another way.", "route": "One closed route along that cycle's net flows, for one unit of Ni. Others run beside it, so its net reaction needn't be the balance. On balance this route takes up no HCOOH.", "net": {"reaction": "Ni(CH2CHCH2)2(g) → Ni(s) + 3 C2H2(g) + 2 H2(g)", "electronic energy, and free energy at 200, 300 and 400 °C with each gas at 1 bar, in eV": {"rev-vdW-DF2": [6.2, 2.86, 2.29, 1.71], "r²SCAN+rVV10": [6.66, 3.32, 2.75, 2.17], "optB88-vdW": [6.02, 2.68, 2.11, 1.53], "RPBE": [5.85, 2.51, 1.94, 1.36]}, "agreement": "The functionals agree on the sign at 300 °C, where they differ by up to 0.81 eV, or 36% of its mean size.", "by_other_methods": {"about": "Enthalpy at 298 K, partly from measurement. The gases and the solid's free atoms are in each method, in Gaussians, with rev-vdW-DF2's vibrations. The atoms condense by their elements' measured enthalpies of sublimation (CRC Handbook, 2000), and a compound forms from its elements in rev-vdW-DF2. It has no spin–orbit coupling, whose lowering of a heavy atom would put deposition further downhill. No rate or simulation uses it. Against the tabulated enthalpies of 12 reductions of gaseous halides and oxides by H₂, the mean absolute error was 0.46 eV (20% of the mean size) in ωB97M-V, 0.55 (23%) in ωB97M(2) and 0.35 (15%) in CCSD(T). So ωB97M-V missed our pass mark (0.5 eV and 15%). On the 26 reactions by which the slabs' methods were checked, the mean absolute error was 0.72 eV (21% of the mean size) in ωB97M-V, 0.85 (25%) in ωB97M(2) and 0.32 (9.4%) in CCSD(T). On the 3 that burn ligands, the mean absolute error was 1.68 eV (2.7% of the mean size) in ωB97M-V, 1.68 (2.7%) in ωB97M(2) and 0.32 (2.1%) in CCSD(T) (on the 1 that gave a value). No scored case had Rh or Ir. The double hybrid ωB97M(2) can break down on Ni and Co complexes: it gives 4.0 eV for Ni(CO)4 → Ni + 4 CO, over twice CCSD(T)'s 1.9. No scored case had Co.", "enthalpy_at_25_°C_eV": {"CCSD(T)": 5.37, "ωB97M-V": 4.76, "ωB97M(2)": 6.44}}}, "doses": [{"dose": "Ni(CH2CHCH2)2", "sum": "Ni(CH2CHCH2)2(g) → Ni(s) + 3 C2H2(g) + 2 H2(g)", "steps": [{"step": "Ni(CH2CHCH2)2(g) → Ni(CH2CHCH2)2*", "rev-vdW-DF2": [-2.07, 0.0, 3.8, 3.8, 3.8], "r²SCAN+rVV10": [-2.34, 0.0, 3.8, 3.8, 3.8], "optB88-vdW": [-1.94, 0.0, 3.8, 3.8, 3.8], "RPBE": [-0.03, 0.0, -0.3, -0.4, -0.4]}, {"step": "Ni(CH2CHCH2)2* → Ni(CH2CHCH2)(CH2CHCH)* + H*", "rev-vdW-DF2": [-0.48, 0.53, 8.9, 9.7, 10.3], "r²SCAN+rVV10": [-0.52, 0.54, 8.9, 9.7, 10.3], "optB88-vdW": [-0.47, 0.57, 8.6, 9.4, 10.0], "RPBE": [-0.61, 0.6, 8.2, 9.2, 9.8], "bonds_at_the_saddle": "C–H 1.74 Å", "log10_prefactor": 14.4}, {"step": "Ni(CH2CHCH2)(CH2CHCH)* → Ni(CH2CHCH2)* + CH2CHCH*", "rev-vdW-DF2": [0.31, 0.48, 7.5, 8.3, 8.9], "r²SCAN+rVV10": [0.43, 0.43, 8.3, 8.9, 9.4], "optB88-vdW": [0.3, 0.52, 7.1, 7.9, 8.6], "RPBE": [0.16, 0.76, 4.6, 5.9, 6.8], "bonds_at_the_saddle": "Ni–C 3.12 Å", "log10_prefactor": 12.5}, {"step": "Ni(CH2CHCH2)* → Ni* + CH2CHCH2*", "rev-vdW-DF2": [0.11, 0.42, 7.8, 8.5, 9.0], "r²SCAN+rVV10": [-0.05, 0.32, 8.9, 9.4, 9.8], "optB88-vdW": [0.26, 0.46, 7.4, 8.1, 8.7], "RPBE": [0.72, 0.9, 2.7, 4.3, 5.4], "bonds_at_the_saddle": "Ni–C 2.65 Å", "log10_prefactor": 12.2}, {"step": "CH2CHCH2* → CH2CHCH* + H*", "rev-vdW-DF2": [0.0, 0.55, 8.3, 9.1, 9.7], "r²SCAN+rVV10": [0.01, 0.59, 7.9, 8.8, 9.4], "optB88-vdW": [0.04, 0.6, 7.8, 8.7, 9.4], "RPBE": [0.07, 0.62, 7.5, 8.5, 9.2], "bonds_at_the_saddle": "C–H 1.75 Å", "log10_prefactor": 14.0}, {"step": "CH2CHCH* → CHCHCH* + H*", "times": "2", "rev-vdW-DF2": [-0.13, 0.45, 9.5, 10.1, 10.6], "r²SCAN+rVV10": [-0.06, 0.5, 8.9, 9.7, 10.3], "optB88-vdW": [-0.11, 0.49, 9.0, 9.8, 10.3], "RPBE": [-0.05, 0.51, 8.8, 9.6, 10.2], "bonds_at_the_saddle": "C–H 1.70 Å", "log10_prefactor": 14.1}, {"step": "CHCHCH* → C2H2* + CH*", "times": "2", "rev-vdW-DF2": [-0.28, 0.75, 5.2, 6.6, 7.6], "r²SCAN+rVV10": [-0.17, 0.81, 4.7, 6.1, 7.1], "optB88-vdW": [-0.23, 0.83, 4.5, 6.0, 7.0], "RPBE": [-0.25, 0.81, 4.7, 6.1, 7.2], "bonds_at_the_saddle": "C–C 1.98 Å", "log10_prefactor": 13.2}, {"step": "2 CH* → C2H2*", "rev-vdW-DF2": [-0.32, 0.75, 5.0, 6.5, 7.4], "r²SCAN+rVV10": [-0.52, 0.66, 6.0, 7.3, 8.1], "optB88-vdW": [-0.28, 0.78, 4.6, 6.1, 7.2], "RPBE": [-0.31, 0.78, 4.7, 6.2, 7.2], "bonds_at_the_saddle": "C–C 1.90 Å", "log10_prefactor": 13.0}, {"step": "C2H2* → C2H2(g)", "times": "3", "rev-vdW-DF2": [2.83, 2.83, -12.8, -7.6, -4.0], "r²SCAN+rVV10": [2.99, 2.99, -14.6, -9.1, -5.3], "optB88-vdW": [2.65, 2.65, -10.9, -6.1, -2.7], "RPBE": [1.99, 1.99, -3.9, -0.3, 2.2], "log10_prefactor": 17.2}, {"step": "2 H* → H2*, with no saddle by assumption", "times": "2", "note": "Many starts of H2* fell apart as they relaxed on the learned potential PET-MAD, so the simulation lets it split and rejoin with no saddle, beside any path that has one. DFT didn't test that.", "reaction_energy_eV": {"rev-vdW-DF2": 0.82, "r²SCAN+rVV10": 0.85, "optB88-vdW": 0.79, "RPBE": 0.76}}, {"step": "H2* → H2(g)", "times": "2", "rev-vdW-DF2": [0.26, 0.26, 11.8, 12.2, 12.4], "r²SCAN+rVV10": [0.35, 0.35, 10.9, 11.4, 11.7], "optB88-vdW": [0.2, 0.2, 12.5, 12.7, 12.9], "RPBE": [0.0, 0.0, 13.0, 13.1, 13.1], "log10_prefactor": 14.4}, {"step": "Ni* → Ni(s)", "reaction_energy_eV": {"rev-vdW-DF2": -1.17, "r²SCAN+rVV10": -1.26, "optB88-vdW": -1.11, "RPBE": -1.05}}]}]}, "competing_reactions": {"fastest_steps_of_each_reactant_and_ligand": {"Ni(CH2CHCH2)2*": [{"step": "Ni(CH2CHCH2)2* → Ni(CH2CHCH2)* + CH2CHCH2*", "note": "Its top is the highest of several saddles.", "rev-vdW-DF2": [-0.16, 0.36, 9.3, 10.0, 10.5], "r²SCAN+rVV10": [-0.11, 0.38, 9.1, 9.8, 10.3], "optB88-vdW": [-0.21, 0.27, 10.2, 10.7, 11.1], "RPBE": [-0.51, 0.33, 9.6, 10.3, 10.7], "bonds_at_the_saddle": "Ni–C 3.30 Å", "log10_prefactor": 13.1}, {"step": "Ni(CH2CHCH2)2* → Ni(CH2CHCH2)(CH2CHCH)* + H*", "values": "as above"}, {"step": "Ni(CH2CHCH2)2* + H* → Ni(CH2CHCH2)* + CH3CHCH2*", "note": "Its top is the highest of several saddles.", "rev-vdW-DF2": [0.09, 1.1, 1.6, 3.6, 5.1], "r²SCAN+rVV10": [0.2, 1.1, 1.6, 3.7, 5.2], "optB88-vdW": [-0.09, 1.1, 1.6, 3.7, 5.2], "RPBE": [-0.59, 1.1, 1.6, 3.7, 5.2], "bonds_at_the_saddle": "Ni–C 2.07 Å, C–H 1.51 Å", "log10_prefactor": 13.4}, {"step": "Ni(CH2CHCH2)2* → Ni(CH2CHCH2)2(g)", "rev-vdW-DF2": [2.07, 2.07, -4.6, -0.7, 2.0], "r²SCAN+rVV10": [2.34, 2.34, -7.5, -3.1, 0.0], "optB88-vdW": [1.94, 1.94, -3.2, 0.5, 3.0], "RPBE": [0.03, 0.03, 13.0, 13.1, 13.1], "log10_prefactor": 17.6}], "HCOOH*": [{"step": "HCOOH* → HCOO* + H*", "rev-vdW-DF2": [-0.71, 0.37, 10.8, 11.2, 11.5], "r²SCAN+rVV10": [-1.0, 0.38, 10.8, 11.2, 11.5], "optB88-vdW": [-0.73, 0.38, 10.8, 11.2, 11.5], "RPBE": [-0.52, 0.45, 9.9, 10.5, 10.9], "bonds_at_the_saddle": "O–H 1.48 Å", "log10_prefactor": 14.5}, {"step": "HCOOH* → HCOOH(g)", "rev-vdW-DF2": [0.67, 0.67, 9.7, 10.8, 11.5], "r²SCAN+rVV10": [0.84, 0.84, 7.8, 9.3, 10.2], "optB88-vdW": [0.71, 0.71, 9.2, 10.4, 11.2], "RPBE": [0.05, 0.05, 13.0, 13.1, 13.1], "log10_prefactor": 16.6}, {"step": "HCOOH* → COOH* + H*", "rev-vdW-DF2": [-0.4, 0.52, 8.0, 8.8, 9.3], "r²SCAN+rVV10": [-0.5, 0.44, 8.8, 9.4, 9.9], "optB88-vdW": [-0.33, 0.59, 7.2, 8.1, 8.8], "RPBE": [-0.18, 0.72, 5.8, 7.0, 7.8], "bonds_at_the_saddle": "C–H 1.33 Å", "log10_prefactor": 13.3}], "CH2CHCH2*": [{"step": "CH2CHCH2* → CH2CHCH* + H*", "values": "as above"}]}, "the_precursor_alone": {"about": "One dose and purge of the precursor on the clean face at 400 °C, in rev-vdW-DF2's simulation.", "gases_given_off_less_taken_up_per_nm2": {"C2H2(g)": 24, "H2(g)": 24, "Ni(CH2CHCH2)2(g)": -9.5}, "left_on_each_nm2": {"C2*": 4.7, "C*": 0.093}, "one_of_its_routes": "Ni(CH2CHCH2)2(g) → Ni(s) + 3 C2H2(g) + 2 H2(g)", "steps": [{"step": "Ni(CH2CHCH2)2(g) → Ni(CH2CHCH2)2*", "values": "as above"}, {"step": "Ni(CH2CHCH2)2* → Ni(CH2CHCH2)(CH2CHCH)* + H*", "values": "as above"}, {"step": "Ni(CH2CHCH2)(CH2CHCH)* → Ni(CH2CHCH2)* + CH2CHCH*", "values": "as above"}, {"step": "Ni(CH2CHCH2)* → Ni* + CH2CHCH2*", "values": "as above"}, {"step": "CH2CHCH2* → CH2CHCH* + H*", "values": "as above"}, {"step": "CH2CHCH* → CHCHCH* + H*", "times": "2", "values": "as above"}, {"step": "CHCHCH* → C2H2* + CH*", "times": "2", "values": "as above"}, {"step": "2 CH* → C2H2*", "values": "as above"}, {"step": "C2H2* → C2H2(g)", "times": "3", "values": "as above"}, {"step": "2 H* → H2*, with no saddle by assumption", "times": "2", "values": "as above"}, {"step": "H2* → H2(g)", "times": "2", "values": "as above"}, {"step": "Ni* → Ni(s)", "values": "as above"}]}, "by_thermodynamics": {"about": "Each reactant's most favourable overall reaction by itself or with the film, whatever its rate, among the calculated solids and this network's gases, by rev-vdW-DF2's free energy at 300 °C.", "Ni(CH2CHCH2)2": {"reaction": "Ni(CH2CHCH2)2(g) → Ni(s) + 7/2 C(s) + 5/2 CH4(g)", "electronic energy, and free energy at 200, 300 and 400 °C with each gas at 1 bar, in eV": {"rev-vdW-DF2": [-3.86, -4.63, -4.77, -4.91], "r²SCAN+rVV10": [-4.01, -4.77, -4.92, -5.06], "optB88-vdW": [-3.89, -4.66, -4.8, -4.94], "RPBE": [-3.27, -4.04, -4.18, -4.32]}, "agreement": "The functionals agree on the sign at 300 °C, where they differ by up to 0.74 eV, or 16% of its mean size."}, "HCOOH": {"reaction": "HCOOH(g) → 3/4 CO2(g) + 1/4 CH4(g) + 1/2 H2O(g)", "electronic energy, and free energy at 200, 300 and 400 °C with each gas at 1 bar, in eV": {"rev-vdW-DF2": [-0.48, -0.78, -0.84, -0.9], "r²SCAN+rVV10": [-0.51, -0.81, -0.87, -0.93], "optB88-vdW": [-0.5, -0.8, -0.86, -0.92], "RPBE": [-0.62, -0.92, -0.98, -1.04]}, "agreement": "The functionals agree on the sign at 300 °C, where they differ by up to 0.14 eV, or 16% of its mean size."}}, "decomposition_in_the_gas": {"method": "Single points in Gaussian bases in our DFT code, on PBE0-D3(BJ) structures, for the single steps that a search with the learned potential OrbMol-v2 found likeliest. Saddles have transition-state theory's rates, and bonds that break without one a ceiling, from rejoining at every collision. The rates are for 10 Pa of the vapour in 100 Pa of N2, and are forward ones alone, so less is lost where the products rejoin. Surfaces, chains and routes of several steps aren't counted, and can be far faster. Against 5 measured rates of silanes' and aluminium alkyls' eliminations at high pressure, the rates were off by a mean factor of 18.1 in ωB97M-V, 19.8 in PBE0-D3(BJ) and 86.0 in r²SCAN-D4. As free-energy barriers, in ωB97M-V, 8 differences between them of over 0.2 eV (0.68 on average) were 29% off, and 100% had the right sign. So ωB97M-V missed our pass mark (tenfold, with differences under 50% off and 85% right in sign). No transition metal's rate was checked, nor the slowing at low pressure. These rates aren't in the simulation.", "Ni(CH2CHCH2)2": {"fastest_at_400_°C": "Ni(CH2CHCH2)2 → Ni + CH2CHCH2CH2CHCH2", "doubts": ["Some of these results are doubtful; see the notes after them."], "log10 of a ceiling on the calculated channels' forward rate per second at 200, 300 and 400 °C": {"ωB97M-V": [-9.1, -4.5, -1.2], "PBE0-D3(BJ)": [-11.0, -6.0, -2.5], "r²SCAN-D4": [-18.6, -11.8, -7.0], "ωB97M(2)": [-25.7, -17.7, -12.1], "CCSD(T)": [-18.4, -12.1, -7.7]}, "notes_on_the_results": {"doubts": ["The fastest channel, Ni(CH2CHCH2)2 → Ni + CH2CHCH2CH2CHCH2, needs a change of spin, so its real rate may be lower by many powers of ten.", "ωB97M-V's energy of Ni(CH2CHCH2)2 → Ni + CH2CHCH2CH2CHCH2 is 84 kJ/mol below CCSD(T)'s 334 (both electronic), so the main value is unsure.", "The energy of Ni(CH2CHCH2)2 → Ni + CH2CHCH2CH2CHCH2 by ωB97M(2) lies 66 kJ/mol outside the other functionals' 250 to 357 (all electronic). Either side may be wrong."]}}, "HCOOH": {"fastest_at_400_°C": "HCOOH → H2O + CO", "log10 of the calculated channels' forward rate per second at 200, 300 and 400 °C": {"ωB97M-V": [-18.4, -13.1, -9.4], "PBE0-D3(BJ)": [-18.0, -12.8, -9.1], "r²SCAN-D4": [-16.7, -11.7, -8.2], "ωB97M(2)": [-18.3, -13.0, -9.3], "CCSD(T)": [-18.4, -13.1, -9.3]}}}}, "simulated_growth": {"about": "Simulated every 25 °C. Growth is the metal's atoms a nm² in the last cycle, and counts from 0.15. It's unlimited, as in chemical vapour deposition, if it's over 30 or if a dose of the precursor by itself still deposits over a quarter as much after 200 to 1,900 s of it, on the shared steps, which lack any traps or routes that this cycle's add. That deposit may then still be changing, by tenfold or more. What one reactant deposits otherwise is named at about that share, and etching is a net loss of the metal. Such rates assume an endless supply of gas. Self-limited growth needn't be saturated, since the cycle may clear the residues that stop a reactant by itself. A window is where growth is self-limited, the metal's share of the deposit is within 9 at.% of the film's, the precursor doesn't go on depositing with its residues, and no foreign solid is named. One is named only if it's favoured at the end of every dose (in unlimited growth, of the precursor's), among the elements and the incomplete set of compounds, nearly all binary, that were calculated. The face also has to hold over one atom a nm² of each of its foreign elements, even if only in whole ligands, so a solid may be favoured within a window too. Of several, the one that gains most for each of its atoms is named, though another may be more stable. Wherever growth passed those tests as self-limited, up to five cycles were also run with the precursor's dose 100 times as long, and likewise with that of any co-reactant with Al or Zn. The precursor's part of a deposit is its metal, and that co-reactant's is all the rest. Unless that part was then under 4.5 atoms a nm², or under 7.5 times the usual growth, whole runs followed with the dose 10 and 100 times as long, and one that swings gives its mean. A rise from one length to the next is steep if each usual dose's length adds over 0.15 atoms a nm², and over a quarter of the usual growth. Growth doesn't count as self-limited where that part passes 45 atoms a nm² (80 for the precursor on a metal, with a co-reactant of Si or B, or with one of Al or Zn where the precursor alone deposits under 0.15) with or after a steep rise, even if it then levels off. Where the hundredfold dose gave under 45, but over 13.5 and over 22.5 times the usual growth, a dose 1,000 times as long was run too, which counts only if its own rise is steep. All those runs start from the clean face, which a longer dose can poison sooner, so a rise can be missed. The amounts are given up to 400 °C, and not for the further runs. All four functionals put every checked deposition from a halide, a carbonyl or RuO4 too far uphill, by about half of its enthalpy's mean size, so a lack of growth, or etching, may be false even where they agree.", "doubt": "With no Hubbard U, rev-vdW-DF2 forms NiO from its elements with a static energy of -1.50 eV, 40% less in size than r²SCAN+rVV10's -2.51, so it may miss an oxide. The precursor's carbon has no sink in the model's main runs, so any that stays shuts the face, and limits the growth by assumption. A lack of deposition by the precursor alone, or a window's upper end, is therefore no sign that it's stable. In the other limit, if its carbon can also become graphite with no barrier, which may be too easy, the precursor alone first goes on depositing at 150 °C in rev-vdW-DF2. Only bare C atoms and chains become graphite, so any other fragments can jam the face, and delay that by over 100 K.", "rev-vdW-DF2": {"outcomes": {"50 to 200 °C": "no growth of Ni, with solid C favoured", "225 to 400 °C": "unlimited growth, with solid C favoured", "425 to 475 °C": "unlimited growth, with solid C favoured; the precursor by itself deposits more if its residues can form Ni3C (which is unstable to its elements at 300 °C, and so stands for an impure film)", "500 to 650 °C": "unlimited growth, with solid C favoured"}, "°C": [100, 150, 200, 250, 300, 350, 400], "Ni in a cycle": [0, 0.021, 0.13, 0.63, 3.6, 6.8, 10], "Ni from the precursor alone, with no sink for its carbon": [0, 0.011, 0.11, 0.49, 1.3, 3.2, 7.0], "Ni from the precursor alone, if its residues can form solids, and its carbon graphite, with no barrier": [0, 0.76, 9.8, 160, 1800, 14000, 76000], "C left in broken ligands by its first dose": [10, 11, 9.6, 9.5, 9.5, 9.5, 9.5], "at_200_°C_where_the_cycles_give_no_growth": {"left_on_each_nm2": {"O*": 4.8, "CHC*": 4.1, "C2H2*": 0.42, "C2*": 0.22}, "most_limiting_step": "C2H2* → C2H2(g), in the dose and purge of Ni(CH2CHCH2)2. Its barrier on the bare face is 2.83 eV. Made ten times faster both ways, it raises the growth a few cycles later from 0.13 to 0.47, the most of 21 tried that pile up no residue. Over the last 20 of 200 more cycles the mean growth is 0.47 with that haste, and 0.13 without."}}, "r²SCAN+rVV10": {"outcomes": {"50 to 200 °C": "no growth of Ni, with solid C favoured", "225 to 300 °C": "self-limited growth, with solid C favoured", "325 °C": "growth, with solid C favoured; the deposit rises steeply with a longer dose of Ni(CH2CHCH2)2, to several layers", "350 to 650 °C": "unlimited growth, with solid C favoured"}, "°C": [100, 150, 200, 250, 300, 350, 400], "Ni in a cycle": [0, 0.024, 0.15, 0.96, 2.3, 3.4, 4.2], "Ni from the precursor alone, with no sink for its carbon": [0, 0, 0.0081, 0.043, 0.26, 1.2, 2.2], "Ni from the precursor alone, if its residues can form solids, and its carbon graphite, with no barrier": [0, 0.62, 8.5, 140, 1700, 13000, 74000], "atoms a nm² in a cycle with longer doses of Ni(CH2CHCH2)2": {"250 °C": {"times as long": [1, 10, 100], "Ni": [0.96, 1.7, 8.8]}, "275 °C": {"times as long": [1, 10, 100], "Ni": [1.8, 4.0, 25]}, "300 °C": {"times as long": [1, 10, 100], "Ni": [2.3, 7.3, 57]}, "325 °C": {"times as long": [1, 10, 100], "Ni": [2.9, 12, 110]}}, "C left in broken ligands by its first dose": [10, 11, 9.7, 9.5, 9.5, 9.5, 9.5], "at_200_°C_where_the_cycles_give_no_growth": {"left_on_each_nm2": {"O*": 4.7, "CHC*": 3.2, "C2H2*": 0.94, "CO*": 0.62}, "most_limiting_step": "CH2CH* + H* → C2H4*, in the dose and purge of HCOOH. Its barrier on the bare face is 0.58 eV. Made ten times faster both ways, it raises the growth a few cycles later from 0.15 to 1.4, the most of 22 tried that pile up no residue. Over the last 20 of 200 more cycles the mean growth is 1.4 with that haste, and 0.15 without."}}, "optB88-vdW": {"outcomes": {"50 to 150 °C": "no growth of Ni, with solid C favoured", "175 to 650 °C": "unlimited growth, with solid C favoured"}, "°C": [100, 150, 200, 250, 300, 350, 400], "Ni in a cycle": [0, 0.071, 0.3, 2.7, 19, 52, 79], "Ni from the precursor alone, with no sink for its carbon": [0, 0.051, 0.25, 2.0, 14, 46, 75], "Ni from the precursor alone, if its residues can form solids, and its carbon graphite, with no barrier": [0.0069, 0.29, 5.3, 67, 790, 6300, 36000], "still_changing_in_the_last_cycle": "50 °C", "earlier_cycles_that_did_grow_where_the_last_doesn't,_if_ten_or_more": {"50 °C": 14}, "C left in broken ligands by its first dose": [13, 11, 9.5, 9.5, 9.5, 9.5, 9.5], "at_150_°C_where_the_cycles_give_no_growth": {"left_on_each_nm2": {"O*": 4.8, "CH3C*": 3.1, "CHC*": 1.6, "C2H2*": 1.3}, "most_limiting_step": "C2H2* → C2H2(g), in the dose and purge of Ni(CH2CHCH2)2. Its barrier on the bare face is 2.65 eV. Made ten times faster both ways, it raises the growth a few cycles later from 0.071 to 0.19, the most of 22 tried that pile up no residue. Over the last 20 of 200 more cycles the mean growth is 0.19 with that haste, and 0.071 without."}}, "RPBE": {"outcomes": {"50 to 75 °C": "no growth of Ni, with solid C favoured", "100 °C": "no growth of Ni", "125 to 275 °C": "no growth of Ni, with solid C favoured", "300 to 550 °C": "no growth of Ni", "575 to 650 °C": "unlimited growth"}, "°C": [100, 150, 200, 250, 300, 350, 400], "Ni in a cycle": [0, 0, 0, 0.0058, 0.016, 0.029, 0.045], "Ni from the precursor alone, with no sink for its carbon": [0, 0, 0, 0, 0.0069, 0.012, 0.02], "Ni from the precursor alone, if its residues can form solids, and its carbon graphite, with no barrier": [0, 0, 0.0061, 0.011, 0.019, 0.031, 0.047], "C left in broken ligands by its first dose": [0.0079, 0.019, 0.036, 0.067, 0.11, 0.18, 0.27], "at_400_°C_where_the_cycles_give_no_growth": {"left_on_each_nm2": {"O*": 0.32}, "most_limiting_step": "Ni(CH2CHCH2)2* → Ni(CH2CHCH2)* + CH2CHCH2*, in the dose and purge of Ni(CH2CHCH2)2. Its barrier on the bare face is 0.33 eV. Made ten times faster both ways, it raises the growth a few cycles later from 0.045 to 0.3, the most of 27 tried that pile up no residue. Over the last 20 of 200 more cycles the mean growth is 0.3 with that haste, and 0.045 without."}}, "rev-vdW-DF2, if every adsorbate crowds every other": {"50 to 175 °C": "no growth of Ni, with solid C favoured", "200 to 650 °C": "unlimited growth, with solid C favoured"}}, "one_simulated_cycle": {"about": "Cycle 8 of rev-vdW-DF2's simulation at 225 °C, on each nm². Only the largest amounts are given.", "doses": [{"dose": "Ni(CH2CHCH2)2", "gases_given_off_less_taken_up": {"C2H2(g)": 0.83, "H2(g)": 0.66, "Ni(CH2CHCH2)2(g)": -0.3, "CO(g)": 0.08}, "left_after_its_purge": {"O*": 4.7, "CHC*": 3.9, "C2*": 0.73, "C2H2*": 0.14}}, {"dose": "HCOOH", "gases_given_off_less_taken_up": {"HCOOH(g)": -830, "H2(g)": 830, "CO2(g)": 830, "CO(g)": 0.94, "H2O(g)": 0.82, "C2H4(g)": 0.0053}, "left_after_its_purge": {"O*": 4.8, "CHC*": 3.9, "C2*": 0.69, "C2H2*": 0.14}}]}, "simulated_window_up_to_400_°C": {"rev-vdW-DF2": "none", "r²SCAN+rVV10": "none", "optB88-vdW": "none", "RPBE": "none", "agreement": "No functional has one.", "rev-vdW-DF2, if every adsorbate crowds every other": "none", "self-limited growth, without the window's other conditions": {"rev-vdW-DF2": "none", "r²SCAN+rVV10": "225 to 300 °C", "optB88-vdW": "none", "RPBE": "none"}}}